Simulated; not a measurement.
{"formula": "VRu3Ir", "space_group": "P2_1/m", "property": "Mössbauer parameters", "of": {"nucleus": "193Ir"}, "method": {"name": "r²SCAN", "program": "dft", "known_error": "These runs use the DFT code's usual PAW data, as the ground state did."}, "notes": ["The hyperfine field rests on the calculated magnetic order, leaves out its orbital and dipolar parts, which can be as large, and isn't given as a value. It has hardly been tested at this nucleus, and may be several times off.", "Spin–orbit coupling is left out, which can move the gradients at and beside Ir. In our tests it moved some heavy elements' by next to nothing, and Bi's in Bi₂Se₃ by over half.", "The gradients are those of the magnetic state, whose order, uneven filling of the orbitals or slight distortion can give a site a gradient or an asymmetry that the structure's symmetry forbids.", "The remaining notes are on the crystal's structure and ground state.", "r²SCAN can give a metal moments that are too large, or that the real one lacks, and can choose the wrong order."], "caution": "The crystal's structure or ground state is in some doubt; see the notes after the results.", "values": {"sites": {"Ir": {"isomer_shift_mm_per_s": 1.32, "quadrupole_splitting_mm_per_s": 0.7, "Vzz_1e21_V_per_m2": 4.29, "asymmetry": 0.58, "Vzz_axis": "at 74° to its shortest bond (to Ru)", "contact_hyperfine_field_T": null}}}, "structure": {"cell": {"a": 4.656, "b": 4.298, "c": 7.169, "beta": 108.4}, "sites": [["V", "2e", 0.0179, 0.25, 0.3896], ["Ru", "2e", 0.2326, 0.25, 0.7999], ["Ru", "2e", 0.6337, 0.25, 0.5965], ["Ru", "2e", 0.8341, 0.25, 0.9934], ["Ir", "2e", 0.4276, 0.25, 0.2028]], "relaxed_in": "r²SCAN", "starting_structure": "a calculated one from the Alexandria database"}, "ground_state": {"method": "r²SCAN", "program": "dft", "energy_above_hull_meV_per_atom": 84, "magnetic_order": "ferromagnetic", "kind_of_order_is_decided_in_this_method": false}, "notes_on_the_results": {"notes": ["The parameters are for atoms at rest. Velocities are for the γ ray of 73 keV. The splitting has the sign of eQVzz, for the ground level's tabulated quadrupole moment Q of +751 mb (Stone, IAEA, INDC(NDS)-0833, 2021).", "At Ir the calculation gives a contact hyperfine field of −3.6 T, counted as positive along the crystal's net spin moment.", "By Löwdin's projections in the DFT code, Ir's d orbitals hold 7.83 electrons, and dxy + dx²−y² − (dxz + dyz)/2 − dz² is −0.02, with z along the axis of Vzz. These counts move charge from anions to cations, so they compare only between sites with like neighbours, and to about 0.03 electron. A positive imbalance makes Vzz more positive, but uneven p orbitals, which aren't counted, often outweigh it.", "The isomer shift is against Ir metal, from the density at the nucleus by a straight line that is fitted to the measured shifts of 7 sites. So few sites make the known error itself unsure, and five of them are complex ions, which we calculated in salts of our own choice.", "The remaining notes are on the crystal's structure and ground state.", "The magnetic order is undecided, since the lowest states are too close to rank with confidence."]}, "run_times": {"this_property": ["r²SCAN single point with electric field gradients (10 atoms, 2,808 k-points, spin-polarised): 3.9 min on 16 vCPUs (Intel Xeon).", "r²SCAN single point with electric field gradients on a coarser k-mesh as a check (10 atoms, 1,350 k-points, spin-polarised): 78 s on 16 vCPUs (Intel Xeon).", "r²SCAN single point (10 atoms, 720 k-points, spin-polarised): 2.0 min on 16 vCPUs (Intel Xeon).", "Together these used 1.9 vCPU-hours."]}}